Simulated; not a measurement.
{"formula": "CeBS3", "space_group": "Pna2_1", "property": "electric field gradients and quadrupole couplings", "method": {"name": "r²SCAN", "program": "dft", "known_error": "In our tests on 74 crystals, none a known magnet or with a U, 83 quadrupole couplings lay typically 10% from the measured ones, but small ones can be far off, and in four salts with nearly degenerate d orbitals Fe's Mössbauer splittings were mostly 1.6 to 3 times too large."}, "notes": ["The gradients are for atoms at rest. Vzz is the tensor's principal value of largest size. A coupling is the size of eQVzz/h, for the isotope's tabulated quadrupole moment Q (Stone, IAEA, INDC(NDS)-0833, 2021). A site's number counts its element's sites in the structure's order.", "Spin–orbit coupling is left out, which can move the gradients at and beside Ce. In our tests it moved some heavy elements' by next to nothing, and Bi's in Bi₂Se₃ by over half.", "The gradients are those of the magnetic state, whose order, uneven filling of the orbitals or slight distortion can give a site a gradient or an asymmetry that the structure's symmetry forbids. Where it makes a site's atoms differ, the largest is given. An NQR line leaves out the hyperfine field of that order, which would split it.", "The remaining notes are on the crystal's structure and ground state.", "r²SCAN leaves the 4f electron of trivalent Ce at the Fermi level, which can make an insulator a metal. A partly filled 4f shell has several states in r²SCAN, and a calculation can end in one that is up to 0.1 eV per atom above the lowest.", "r²SCAN can choose the wrong magnetic order, or give one to a crystal that really has none."], "caution": "Some of these results are doubtful; see the notes after them.", "values": {"sites": {"Ce": {"Vzz_1e21_V_per_m2": null}, "B": {"Vzz_1e21_V_per_m2": 2.5, "asymmetry": 0.1, "Vzz_axis": "at 86° to its shortest bond (to S)", "isotope": "11B", "quadrupole_coupling_size_MHz": 2.45, "highest_NQR_line_MHz": 1.23}, "S1": {"Vzz_1e21_V_per_m2": -7.74, "asymmetry": 0.87, "isotope": "33S", "quadrupole_coupling_size_MHz": 13.0, "highest_NQR_line_MHz": 7.27}, "S2": {"Vzz_1e21_V_per_m2": 6.69, "asymmetry": 0.49, "isotope": "33S", "quadrupole_coupling_size_MHz": 11.2, "highest_NQR_line_MHz": 5.84}, "S3": {"Vzz_1e21_V_per_m2": 7.28, "asymmetry": 0.77, "isotope": "33S", "quadrupole_coupling_size_MHz": 12.2, "highest_NQR_line_MHz": 6.68}}}, "structure": {"cell": {"a": 7.687, "b": 6.023, "c": 8.979}, "sites": [["Ce", "4a", 0.115, 0.0733, 0], ["B", "4a", 0.147, 0.5953, 0.1711], ["S", "4a", 0.0023, 0.5941, 0.0132], ["S", "4a", 0.2029, 0.8658, 0.7024], ["S", "4a", 0.1721, 0.835, 0.2931]], "relaxed_in": "r²SCAN", "starting_structure": "a measured one from the Crystallography Open Database"}, "ground_state": {"method": "r²SCAN", "program": "dft", "energy_above_hull_meV_per_atom": 0, "magnetic_order": "ferromagnetic"}, "notes_on_the_results": {"notes": ["In 10²¹ V/m², Vzz comes out as +6.49 (asymmetry 0.59) at Ce. That isn't given as a value, since the f shell may be partly filled, and this calculation can't be relied on for which of its orbitals are filled.", "Among the atoms of B, Vzz lies along 4 different directions.", "By Löwdin's projections, B's p orbital along the axis of Vzz holds 0.60 electrons, and the two across it 0.84 each on average. These counts move charge from anions to cations, so they compare only between sites with like neighbours, and to about 0.03 electron. In our tests such counts followed large changes of a gradient, but not always those of about 10%.", "Where the asymmetry is near 1, Vzz's sign and axis say little.", "The remaining notes are on the crystal's structure and ground state.", "Beside the open 4f shell of trivalent Ce, the gap in r²SCAN usually opens at the 4f levels, and one of this size was typically a third of HSE06's in our tests."]}, "run_times": {"this_property": ["r²SCAN single point with electric field gradients (20 atoms, 128 k-points, spin-polarised): 5.4 min on 16 vCPUs (AMD EPYC).", "r²SCAN single point (20 atoms, 128 k-points, spin-polarised): 4.9 min on 16 vCPUs (AMD EPYC).", "Together these used 2.8 vCPU-hours."]}}